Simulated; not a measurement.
{"formula": "C12H12N10NiO4S2", "space_group": "P-1", "property": "orbital make-up of the electronic states", "method": {"name": "r²SCAN+rVV10, with Löwdin's projections of the states", "program": "our DFT code", "known_error": "In our tests on 61 crystals, our DFT code and VASP agreed within 0.05 eV on a centre and 1 point on a share nine times in ten, but another choice of orbitals often changes a share by 10 to 60% of itself, and typically moves a centre by 0.1 eV, or by 0.3 for an early metal's d and 0.7 for a metal's p."}, "notes": ["Our DFT code projects the states on free atoms' orbitals, made orthogonal by Löwdin's method, and our own script averages over energy, so counts and shares are approximate.", "A shell's centre is the mean energy of the middle 80% of its filled states, over all its element's atoms, and its marks are the means around their 10% and 90% points. Its count includes its share of the bonds, so a formally empty shell has one too.", "Energies are from the valence-band top, and states are counted down to −12 eV. A shell may have gaps between its marks, so its centre is a mean and needn't be a level. Weight in a distant band can pull a mark far out, and the centre too.", "The shares of the highest filled and the lowest empty state are means over any states that are degenerate with them. Those within 0.3 eV can differ, since a flatter band nearby can outweigh that state.", "The rest of the states lies in shells that aren't named, such as most elements' outer s, or in no orbital, as between the atoms. Most metals' empty p shells aren't projected on, so their neighbours' counts and shares take in part of that weight.", "The remaining notes are on the crystal's structure and ground state.", "Without a U, the gap in r²SCAN+rVV10 of a compound with moments on an open d shell can be several times too narrow.", "r²SCAN+rVV10 can choose the wrong magnetic order, or give one to a crystal that really has none."], "caution": "Some of these results are doubtful; see the notes after them.", "values": {"filled_shells": {"Ni 3d": {"electrons_per_atom": 8.2, "centre_eV": -1.58, "lower_mark_eV": -4.8, "upper_mark_eV": -0.3}, "C 2p": {"electrons_per_atom": 2.2, "centre_eV": -5.66, "lower_mark_eV": -9.3, "upper_mark_eV": -2.1}, "O 2p": {"electrons_per_atom": 4.8, "centre_eV": -4.5, "lower_mark_eV": -8.4, "upper_mark_eV": -1.7}, "N 2p": {"electrons_per_atom": 3.3, "centre_eV": -5.0, "lower_mark_eV": -9.8, "upper_mark_eV": -1.2}, "H 1s": {"electrons_per_atom": 0.5, "centre_eV": -7.29, "lower_mark_eV": -10.0, "upper_mark_eV": -5.0}, "S 3p": {"electrons_per_atom": 4.3, "centre_eV": -1.71, "lower_mark_eV": -5.6, "upper_mark_eV": -0.1}}, "shares_within_0.3_eV_of_the_valence_band_top_percent": {"S 3p": 50, "Ni 3d": 23, "N 2p": 21, "O 2p": 2, "C 2p": 2, "the rest": 2}, "shares_within_0.3_eV_of_the_conduction_band_bottom_percent": {"C 2p": 73, "N 2p": 15, "O 2p": 7, "the rest": 4}, "shares_of_the_highest_filled_state_percent": {"S 3p": 50, "Ni 3d": 27, "N 2p": 19, "C 2p": 2, "O 2p": 1, "the rest": 1}, "shares_of_the_lowest_empty_state_percent": {"C 2p": 74, "N 2p": 13, "O 2p": 7, "S 3p": 1, "the rest": 5}, "other_spins_edge_below_the_valence_band_top_eV": 0.1, "other_spins_edge_above_the_conduction_band_bottom_eV": 0.0, "top_and_bottom_have_opposite_spins": false}, "structure": {"cell": {"a": 7.529, "b": 7.887, "c": 8.839, "alpha": 106.2, "beta": 108.46, "gamma": 104.16}, "sites": [["Ni", "1a", 0, 0, 0], ["C", "2i", 0.0242, 0.1729, 0.7381], ["C", "2i", 0.226, 0.0833, 0.3989], ["C", "2i", 0.3728, 0.0361, 0.6592], ["C", "2i", 0.4592, 0.2286, 0.1233], ["C", "2i", 0.4689, 0.6779, 0.3757], ["C", "2i", 0.4733, 0.7961, 0.2777], ["O", "2i", 0.0154, 0.7317, 0.9288], ["O", "2i", 0.3359, 0.5205, 0.3245], ["N", "2i", 0.0624, 0.8122, 0.4095], ["N", "2i", 0.0691, 0.9905, 0.2476], ["N", "2i", 0.2259, 0.9783, 0.4978], ["N", "2i", 0.2943, 0.1158, 0.0558], ["N", "2i", 0.3749, 0.2528, 0.4628], ["H", "2i", 0.1104, 0.3731, 0.1557], ["H", "2i", 0.1155, 0.7216, 0.8817], ["H", "2i", 0.16, 0.2828, 0.8412], ["H", "2i", 0.3542, 0.9408, 0.7255], ["H", "2i", 0.3654, 0.3449, 0.3989], ["H", "2i", 0.3531, 0.7448, 0.1505], ["S", "2i", 0.3134, 0.6145, 0.7726]], "relaxed_in": "r²SCAN+rVV10", "starting_structure": "a measured one from the Crystallography Open Database"}, "ground_state": {"method": "r²SCAN+rVV10", "program": "our DFT code", "energy_above_hull_meV_per_atom": 210, "magnetic_order": "ferromagnetic", "kind_of_order_is_decided_in_this_method": false}, "notes_on_the_results": {"notes": ["What a shell has below the lowest energy that is counted, as in the 2s bands of N, O and F, is left out, so its count can be short. That limit may run through a band here, so the marks and centres of H 1s may depend on it.", "The remaining notes are on the crystal's structure and ground state.", "Its volume ends 6% smaller than in the measured structure from which it began. The calculation leaves out thermal and zero-point expansion.", "The magnetic order is undecided, since the lowest states are too close to rank with confidence. The spins lie 7.5 Å or more apart and hardly couple, so they would be paramagnetic at all but the lowest temperatures."]}, "run_times": {"this_property": ["Our DFT code, r²SCAN+rVV10 single point with density of states (41 atoms, 4×4×4 k-mesh, 504-point k-mesh for the density of states, spin-polarised): 3.3 min on 16 vCPUs (AMD EPYC)."]}}